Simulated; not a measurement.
{"formula": "Rb2MgH2F2", "space_group": "I4/mmm", "property": "band gap", "method": {"name": "HSE06, without phonons or spin–orbit coupling, but for the values that name the coupling", "program": "dft"}, "notes": ["Coordinates of k are in the reciprocal axes of the conventional cell."], "values": {"band_gap_eV": 4.56, "gap_type": "indirect, but nearly direct", "valence_top_at": "Γ", "conduction_bottom_at": "zone-boundary point k = (0, 0, 1)", "least_direct_gap_eV": 4.57, "least_direct_gap_at": "zone-boundary point k = (0, 0, 1)", "band_gap_with_spin_orbit_eV": 4.56}, "structure": {"cell": {"a": 4.058, "c": 13.879}, "sites": [["Rb", "4e", 0, 0, 0.3503], ["Mg", "2a", 0, 0, 0], ["H", "4c", 0, 0.5, 0], ["F", "4e", 0, 0, 0.1445]], "relaxed_in": "r²SCAN", "starting_structure": "a calculated one, made by putting other elements into a structure from the Materials Project or the Crystallography Open Database and relaxing it with the learned potential PET-OMat"}, "ground_state": {"method": "r²SCAN", "program": "dft", "energy_above_hull_meV_per_atom": 21, "band_gap_eV": 3.97, "magnetic_order": "none"}, "notes_on_the_results": {"notes": ["Spin–orbit coupling doesn't change the gap in r²SCAN on this structure, and so is taken not to change HSE06's."], "on_the_method": {"known_error": "In our tests on ten ionic halides to which it gave 4 to 6 eV, HSE06 was 1.1 to 2.6 eV narrower than the measured band gap."}}, "run_times": {"this_property": ["HSE06 single point with band energies (7 atoms, 75 k-points, bands at 1 k-point): 9 s on 16 vCPUs (Intel Xeon).", "r²SCAN+SOC single point with band energies (7 atoms, 72 k-points, with a search for the band edges over many further k-points): 8 s on 16 vCPUs (Intel Xeon).", "Together these used 4.5 vCPU-minutes.", "Of these, the runs added for a study of the band edges with spin–orbit coupling (methods run: r²SCAN+SOC) used 2.1 vCPU-minutes.", "A calculation may also rest on runs that weren't added for it."]}}